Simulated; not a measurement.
{"formula": "SrMg2Ni2", "space_group": "I4/mmm", "property": "Bader charges", "method": {"name": "r²SCAN, with Bader's analysis of the density", "program": "our DFT code", "known_error": "In our tests on over 100 crystals, our DFT code's and VASP's mean charges of an element differed by 0.01 e in the median, and by about 0.3 e at most, in perchlorates, where our DFT code's match a calculation with all the electrons."}, "notes": ["A Bader charge is not an oxidation state: in a salt it's usually smaller, and in an alloy it also counts how the atoms share the space.", "Our own script averages the atoms' charges, and gives any maximum of the density on a bond between two like atoms of a non-metal or metalloid to those atoms.", "Electrons between the atoms, as in an electride, count as an atom's unless the density has a maximum there."], "structure": {"cell": {"a": 4.268, "c": 11.099}, "sites": [["Sr", "2a", 0, 0, 0], ["Mg", "4d", 0, 0.5, 0.25], ["Ni", "4e", 0, 0, 0.3968]], "relaxed_in": "r²SCAN", "starting_structure": "a calculated one from the Alexandria database"}, "values": {"mean_charges_e": {"Sr": 1.3, "Mg": 1.34, "Ni": -1.99}, "mean_basin_volumes_Å3": {"Sr": 19.4, "Mg": 8.3, "Ni": 32.5}}, "ground_state": {"method": "r²SCAN", "program": "our DFT code", "energy_above_hull_meV_per_atom": 127, "magnetic_order": "none"}, "run_times": {"this_property": ["Our DFT code, r²SCAN single point with Bader charges (5 atoms, 864 k-points): 15 s on 4 vCPUs (Intel Xeon)."]}}